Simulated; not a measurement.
{"formula": "Cs2TlYbF6", "space_group": "Fm-3m", "property": "refractive index and optical absorption", "method": {"name": "r²SCAN by independent particles, moved to HSE06's gap, without excitons, local fields, phonons or spin–orbit coupling", "program": "dft", "known_error": "We have no test on compounds of ytterbium, and in our tests on 54 other crystals with direct gaps over 1.2 eV, it missed the refractive index measured below the gap by 3% on average."}, "notes": ["Spin–orbit coupling, which is left out, splits a partly filled f shell, and may change the gap and this spectrum markedly.", "The onsets share the error of HSE06's gap. We have no test on such magnets, and in our tests on 44 magnetic insulators of 3d metals HSE06 missed the measured gap by 0.7 eV on average.", "The remaining notes are on the crystal's structure and ground state.", "r²SCAN binds trivalent Yb too weakly, by about 0.6 eV for each Yb atom beyond its usual error, and divalent YbCl₂ by 0.4, in our tests against measurement. It also puts Yb's filled 4f levels too high, which narrows the gap of a compound of divalent Yb or closes it.", "Beside the open 4f shell of trivalent Ce, Eu or Yb, the gap in r²SCAN usually opens at the 4f levels, and was 4 to 8 times too narrow in our tests on five oxides.", "With spin–orbit coupling a gap in r²SCAN is usually too narrow, so it needn't be nearer the real one than the gap without.", "r²SCAN can choose the wrong magnetic order, or give one to a crystal that really has none."], "caution": "Some of these results are doubtful; see the notes after them.", "structure": {"cell": {"a": 9.581}, "sites": [["Cs", "8c", 0.25, 0.25, 0.25], ["Tl", "4a", 0, 0, 0], ["Yb", "4b", 0.5, 0.5, 0.5], ["F", "24e", 0.2772, 0, 0]], "relaxed_in": "r²SCAN", "starting_structure": "a guess, made by putting other elements into another crystal's structure, and relaxing or resizing it with learned potentials"}, "values": {"refractive_index_at_long_wavelengths": 1.51, "electronic_permittivity": 2.28, "refractive_index_at_589_nm": 1.52, "abbe_number": 71, "onset_of_direct_absorption_at_1_per_μm_eV": 4.66, "onset_above_band_gap_eV": 0.05, "onset_of_direct_absorption_at_10_per_μm_eV": 5.34, "direct_absorption_at_589_nm_per_μm": 0, "efficiency_of_an_ideal_solar_cell_0.5_μm_thick_by_direct_absorption_percent": 0.0}, "ground_state": {"method": "r²SCAN", "program": "dft", "energy_above_hull_meV_per_atom": 9, "magnetic_order": "ferromagnetic", "kind_of_order_is_decided_in_this_method": false}, "notes_on_the_results": {"notes": ["The shift to HSE06's gap, of 3.63 eV, is probably set by d or f levels. It would then be false for the other transitions, and this spectrum far from the real one.", "Every transition is moved up by 3.63 eV, which makes the least direct gap 4.65 eV, as in HSE06. The band gap in HSE06 is 4.61 eV, and without phonons nothing is absorbed between the two.", "The transition across r²SCAN's least direct gap, at L, is forbidden or nearly so: its Kane energy 2|p|²/m is under 0.01 eV. No transition at that point up to 3.0 eV higher has a mean Kane energy of 1 eV.", "The polarisations' onsets lie close together: their spread, from where one reaches 1 per μm to where all do, is 0.01 eV.", "Up to 12 eV, the mean ε₂, smoothed by 0.1 eV, has peaks of 0.52 at 5.4 eV and 2.5 at 9.9 eV.", "The shift exceeds the gap that it corrects, so the strength of the absorption near the edge is uncertain. Where that absorption is strong, the index is uncertain too, even at long wavelengths. In a magnet one shift for all transitions is crude, and those within an ion's own shell, which colour many such crystals, are missing. Its magnetic order, with its orbitals, has less symmetry than the given structure, and so adds to any difference between polarisations. Domains, or warmth, would average that part out. With Tl, spin–orbit coupling could lower the edge by anything from almost nothing to about 1.2 eV, and no value from this spectrum is corrected for that. If p, d or f levels of Tl form a band edge, spin–orbit coupling mixes them, which can brighten a weak or forbidden transition, though not one that parity forbids. r²SCAN misplaces the f levels of Yb, so the transitions from or to them are unreliable.", "The order of its spins splits polarisations that the given structure makes alike, so the spread of the onsets is unsure, and the birefringence may owe something to that order.", "The remaining notes are on the crystal's structure and ground state.", "The magnetic order is undecided, since the lowest states are too close to rank with confidence.", "A distortion to a lower symmetry strains the crystal by up to 0.4% and shifts atoms by up to 0.04 Å, which is averaged out in the structure that is given."]}, "run_times": {"this_property": ["HSE06 single point with band energies (10 atoms, 3×3×3 k-mesh, bands at 3 k-points, spin-polarised): 92 s on 16 vCPUs (Intel Xeon).", "r²SCAN single point with independent-particle optics, 2 runs (10 atoms, 6×6×6 k-mesh, spin-polarised): 63 s (1 k-point for the optics, 20 empty bands) and 36 min (47 empty bands, k·p interpolation between the k-points) on 4 vCPUs (Intel Xeon).", "Together these used 2.9 vCPU-hours."]}}